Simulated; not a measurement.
{"formula": "Cu2InGaS4", "space_group": "I-4", "property": "point defect", "of": {"defect": "Mg on Ga's site"}, "method": {"name": "r²SCAN supercell at one k-point, searched from several starting structures in PBEsol, corrected for its size, and set against HSE06's band edges", "program": "VASP 6.6.1, with our DFT code for the band edges and the permittivity, and pydefect 0.10.1 for the correction", "known_error": "Twenty-four acceptors' levels were 0.26 eV from measured ones on average, and mostly too deep; formation energies were 0.5 eV off for Schottky and Frenkel pairs, nearly all in halides, and a like calculation of neutral oxygen vacancies was 0.8 eV off."}, "notes": ["Charges from +1 to −1 were calculated, in a supercell of 48 atoms whose images lie 10.1 Å apart. There, at one mean-value k-point, away from Γ, VASP relaxed six defect structures with PBEsol, and then, with r²SCAN, the best at each charge that the defect held. A relaxation stops, often at its first step in the second functional, once it is predicted to gain under 4 meV more in the first or 8 meV in the second, and that gain is counted. One that runs out of steps may have up to 50 meV left. The size correction (after Kumagai and Oba) uses a static permittivity of 10.3 to 10.9 by axis.", "Only the nearest neighbours are listed, so longer bonds may be left out.", "The remaining notes are on the crystal's structure and ground state.", "r²SCAN puts Cu's and Ag's filled d levels too high, so such a compound's gap is typically 0.6 to 1.1 eV too narrow, and can close."], "values": {"host_band_gap_eV": 1.67, "stable_charges": [0, -1], "transition_levels": [{"charges": "0/-1", "above_valence_band_eV": 0.08, "below_conduction_band_eV": 1.59, "kind": "shallow acceptor"}], "formation_energy_with_fermi_level_at_valence_band_top_eV": {"0": 0.97, "-1": 1.05}, "formation_energy_with_fermi_level_in_mid_gap_eV": 0.22, "growth_for_these_energies": {"favours_the_defect": "most", "chemical_potentials_from_elements_at_0_K_eV": {"Mg": -2.69, "Ga": -1.53}, "in_equilibrium_with": ["solid CuInS₂ from the Materials Project", "solid MgS from the Materials Project", "solid Cu₂GaS₃ from Alexandria"]}}, "structure": {"cell": {"a": 5.416, "c": 10.839}, "sites": [["Cu", "2a", 0, 0, 0], ["Cu", "2c", 0, 0.5, 0.25], ["In", "2b", 0, 0, 0.5], ["Ga", "2d", 0, 0.5, 0.75], ["S", "8g", 0.2342, 0.2363, 0.8685]], "relaxed_in": "r²SCAN", "starting_structure": "a calculated one from the Open Quantum Materials Database"}, "ground_state": {"method": "r²SCAN", "program": "our DFT code", "energy_above_hull_meV_per_atom": 4, "magnetic_order": "none"}, "notes_on_the_results": {"notes": ["Aligned by the mean electrostatic potential, HSE06's valence-band top lies 0.71 eV below r²SCAN's, and its conduction-band bottom 0.15 eV above r²SCAN's, whose gap is 0.81 eV with the supercell's settings. Unless it is said below, a deep level stays put while those edges move, so its depth changes by that edge's shift.", "The level (0/−1) is shallow: no deeper state of its hole was found by a search that began in PBEsol, and a hydrogen-like model with a calculated band mass of 0.64 free-electron masses binds it by roughly 0.079 eV.", "At a charge of −1, it has 4 S at 2.40 Å, where Ga had 4 S at 2.30 Å.", "These energies put the crystal 4 meV per atom above its competing phases of other formulas, which is within the functional's error, so it is taken as level with them, which narrows the chemical potentials' range or fixes them.", "With the Fermi level less than 0.62 eV below the conduction-band bottom its energy is below zero, so it would form until it had pushed the Fermi level back."]}, "run_times": {"this_property": ["Our DFT code, r²SCAN single point (8 atoms, 75 k-points): 11 s on 4 vCPUs (AMD EPYC).", "Our DFT code, HSE06 single point (8 atoms, 5×5×5 k-mesh): 37 s on 16 vCPUs (AMD EPYC).", "Our DFT code, r²SCAN single point with band energies (8 atoms, 128 k-points, bands at 4 k-points): 14 s on 4 vCPUs (AMD EPYC).", "Our DFT code, r²SCAN DFPT Γ-point phonons, permittivity and Born charges with their ground state (8 atoms, 245 k-points, further k-points of its own for the field's response): 67 s on 16 vCPUs (AMD EPYC).", "pydefect, finite-size charge corrections, 5 runs: 3 to 4 s each on 4 vCPUs (AMD EPYC), summing to 16 s.", "Its runs, timed or not, include those on the perfect crystal, and any on an element, but not those behind its hull of competing phases."]}}